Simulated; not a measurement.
{"formula": "YScAl4", "space_group": "F-43m", "property": "surface energy and work function", "of": {"face": "(1 0 0)", "termination": "half a plane of Sc, with 2 Al at 0.97 Å beneath it as cut"}, "method": {"name": "r²SCAN on a slab", "program": "dft", "known_error": "In our r²SCAN tests, work functions were 0.2 eV too low on average and up to 0.7 (37 faces of 16 crystals), and five elements' mean surface energies within 21% of measurement; compounds' are untested."}, "notes": ["The surface stress is rough: in our test on one face of a metal, it went from 0.8 to 1.9 N/m with the mesh and the thickness.", "The cut leaves half of one plane on each side, and a face that ends in a whole plane can have very different values.", "The cut breaks 20.2 Sc–Al (3.20 Å), 13.4 Al–Al (2.73 Å), 13.4 Y–Al (3.20 Å) and 6.7 Y–Sc (3.34 Å) bonds per nm², for the two new faces together.", "The slab is bare and stoichiometric. A learned potential (PET-OMat) chose its cut and starting positions, from which r²SCAN relaxed it. A reconstruction may have been missed, and no other thickness was tried."], "values": {"surface_energy_J_per_m2": 1.47, "work_function_eV": 3.6, "tensile_surface_stress_averaged_over_directions_N_per_m": 1.0, "outer_atoms_move_out_from_slab_middle_A": {"Sc": -0.25}}, "structure": {"cell": {"a": 7.712}, "sites": [["Y", "4a", 0, 0, 0], ["Sc", "4c", 0.25, 0.25, 0.25], ["Al", "16e", 0.6248, 0.6248, 0.6248]], "relaxed_in": "r²SCAN", "starting_structure": "a calculated one from the Alexandria database", "slab": {"atoms": 48, "thickness_A": 15.4, "surface_cell": {"a": 7.71, "b": 7.71, "gamma": 90.0}}}, "ground_state": {"method": "r²SCAN", "program": "dft", "energy_above_hull_meV_per_atom": 11, "magnetic_order": "none"}, "notes_on_the_results": {"notes": ["Another cut of this face gives 1.59 J/m², as the mean of its two sides.", "Another cut of this face gives 1.51 J/m²."]}, "run_times": {"this_property": ["The learned potential PET-OMat, first guess at the structure, which DFT may not use (6 atoms): 9 s on 4 vCPUs (AMD EPYC).", "The learned potential PET-OMat, screening and relaxations of candidate slabs, 3 runs (at most 112 atoms): from 41 s (1 face) to 2.0 min (7 faces) on 16 vCPUs (AMD EPYC), summing to 3.4 min.", "r²SCAN relaxation in a fixed cell, 7 runs (cell with vacuum): from 8 s (18 atoms, 49 k-points, 4 steps) to 40 s (48 atoms, 25 k-points, 5 steps) on 16 vCPUs, summing to 3.0 min.", "r²SCAN single point, 8 runs: from 7 s (18 atoms, 100 k-points, cell with vacuum) to 59 s (30 atoms, 80 k-points, cell with vacuum) on 16 vCPUs, summing to 3.6 min.", "r²SCAN single point, 3 runs (6 atoms): from 52 s (1,500 k-points) to 64 s (1,920 k-points) on 4 vCPUs (Intel Xeon), summing to 2.9 min.", "Together these used 2.9 vCPU-hours.", "These runs were for 7 cuts of its faces together."]}}